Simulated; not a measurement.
{"material": "amorphous SiO₂/largely crystalline HfO₂ with an oxide layer of 75% Y and 25% Ge", "family": "dipole layers between amorphous silica and largely crystalline hafnia", "design": {"dopant": "Y", "codopant": "Ge", "share": 25}, "added_cations_1e14_per_cm2": {"Ge": 1.81, "Y": 5.44}, "method": "Learned potentials made this structure. NEP89 quenched the two films, and PET-MAD relaxed them, and then, with every mass set to 25 u, melted the middle of the stack at 5000 K, held it at 3200 K for 4.5 ps, cooled it to 1400 K in 9 ps and then to 100 K, and relaxed it. r²SCAN at 500 eV (PAW, Γ point, dipole correction) then relaxed it for up to 12 steps, towards 0.12 eV/Å. Atoms tagged 0 stayed where the potentials put them, and those tagged 2 moved as one body. The undoped stacks' and crystalline oxides' values were calculated beforehand in the DFT code, with the same PAW files. A threshold shift is the vacuum step of a blank, which is the same stack with a layer of HfO₂, less this stack's.", "check_against_measurements": "This method missed its check: for six elements, differences between mean shifts were 0.32 V off, where 0.25 was allowed and predicting no change gives 0.44. That supports a large change's direction, and not its size. The other quantities are unchecked. No measured shift was compared for Ge. Measured with Y alone, in other stacks: −0.14 V for 0.1 nm of its oxide, and −0.22 V for 0.7 nm (Zheng et al., IEEE Transactions on Electron Devices, 2022).", "limits": "There is no silicon channel, gate metal or fixed charge, and the layer was put at the interface by hand. The potentials have no explicit long-range electrostatics. PET-MAD's energies favour large dipoles more than r²SCAN's do, so it probably exaggerates differences between layers. The slab's free faces can set its gap. The melt's height is fixed by an assumed volume for each oxide, which the added thickness mostly repeats.", "note": "This is one small glass. Its step scatters from glass to glass by 0.6 to 1.2 V, depending on the layer, so only the mean of many is a prediction. A state's shares are as the DFT code divides it among the atoms, and another division would give other shares.", "zero_of_the_shifts": "The blank only adds HfO₂ to HfO₂, which should shift nothing, yet its vacuum step lies 0.26 ± 0.05 V from that of the stack with no layer, for an unknown cause. So the zero of these shifts is unsure by about that much, and those from the blank were mostly more negative than the measured ones.", "threshold_shift_of_all_cells_V": {"mean": -0.322, "standard_error": 0.075, "cells": 128, "mean_from_the_stack_with_no_layer": -0.057}, "r2SCAN": {"vacuum_step_hafnia_less_silica_eV": -0.86, "slab_gap_eV": 4.231, "highest_filled_state_shares": {"O": 0.96, "Si": 0.0, "Hf": 0.04, "Y": 0.0, "Ge": 0.0}, "lowest_empty_state_shares": {"O": 0.57, "Si": 0.03, "Hf": 0.09, "Y": 0.28, "Ge": 0.02}, "threshold_shift_V": -0.83, "largest_force_left_eV_per_angstrom": 0.093, "dopants": {"Ge": {"effective_coordination_number": 3.98, "oxygen_bond_angstrom": 1.757, "share_of_its_oxygens_on_Si": 0.25, "share_of_its_oxygens_on_Hf": 0.5}, "Y": {"effective_coordination_number": 4.65, "oxygen_bond_angstrom": 2.227, "share_of_its_oxygens_on_Si": 0.46, "share_of_its_oxygens_on_Hf": 0.5}}, "Si_O_Si_bridges": 42, "oxygens_on_one_Si": 12, "O_O_bonds": 0}, "structure_from_the_learned_potentials": {"cell_angstrom": [10.5, 10.5, 29.0], "elements": "O O O O O O O O O Si O O Si Si O Si Si Si O O O O O O O Si O O O O O Si O O O O O O O O O O Si Si Si O Si O O O Si O O O Si Si O O Si Si Si O Si O Si Si O O Si O Si Si O Hf O O O O O O O Hf Hf O O O Hf Hf O Hf O O O Hf Hf O Hf O O O Hf O O O O O O Hf O O O O Hf O O Hf O Hf Hf O O O O Hf O Hf O O O O O Hf O Hf Hf O Hf Hf O Hf O Hf O O O O Y O O Y Ge O O Ge O O Y O Y O O Y Y O O", "tags": "100100010010101110101101110110001101111000110010000000101110111110110000222121121221112121122211111112121211212221111122122112111222221221222122111111111111111111111", "positions_angstrom": [[1.805, 1.918, 10.44], [7.977, 2.748, 6.832], [0.426, 9.484, 7.414], [1.433, 1.901, 13.223], [2.584, 2.646, 5.704], [4.185, 0.449, 6.166], [9.515, 9.741, 5.228], [1.795, 5.733, 9.963], [2.039, 4.202, 7.731], [7.746, 1.691, 8.027], [1.953, 4.014, 11.959], [6.371, 1.012, 7.571], [2.374, 0.773, 9.42], [0.568, 9.525, 5.788], [5.031, 4.38, 12.831], [5.267, 4.981, 9.611], [1.619, 5.54, 11.566], [9.56, 9.828, 8.202], [6.279, 10.366, 10.284], [1.297, 8.131, 5.29], [8.718, 6.217, 10.0], [3.942, 0.562, 9.637], [8.597, 4.931, 5.59], [0.37, 7.84, 11.012], [7.6, 2.033, 9.629], [3.093, 9.485, 15.117], [0.085, 3.268, 6.202], [8.568, 7.6, 12.22], [5.66, 5.979, 10.847], [8.351, 9.051, 7.446], [9.152, 0.88, 8.032], [5.559, 10.349, 6.824], [3.766, 2.116, 12.227], [10.458, 5.577, 11.893], [2.138, 6.81, 7.466], [1.589, 9.934, 9.92], [9.522, 9.506, 9.757], [6.313, 2.167, 11.868], [2.56, 6.381, 12.592], [9.245, 4.48, 8.174], [2.243, 1.184, 7.857], [7.773, 6.522, 7.542], [9.551, 6.862, 11.238], [9.29, 0.409, 12.987], [9.147, 3.828, 6.666], [1.614, 5.299, 5.408], [4.989, 3.061, 11.82], [8.038, 7.598, 5.205], [1.598, 0.23, 5.455], [6.657, 4.666, 8.801], [1.607, 3.85, 6.212], [4.051, 5.562, 8.724], [10.165, 6.702, 6.57], [6.602, 9.758, 5.684], [7.084, 1.115, 10.885], [1.216, 6.734, 6.131], [1.943, 9.192, 16.258], [7.533, 4.971, 12.57], [4.933, 9.765, 9.615], [2.69, 1.112, 6.287], [6.097, 5.618, 12.387], [0.06, 10.373, 12.06], [0.292, 9.454, 10.765], [4.334, 8.625, 10.54], [2.216, 2.424, 11.914], [8.066, 5.465, 8.722], [4.745, 3.61, 10.31], [9.168, 9.795, 14.207], [8.619, 6.443, 6.169], [5.19, 9.317, 8.055], [2.451, 5.576, 8.479], [8.099, 9.102, 5.835], [5.558, 3.863, 21.978], [4.089, 7.363, 23.365], [2.793, 2.116, 23.74], [9.066, 2.096, 19.268], [5.235, 9.113, 23.791], [3.796, 9.049, 19.988], [1.553, 7.365, 18.441], [8.088, 3.864, 21.788], [9.124, 5.496, 19.842], [6.675, 5.613, 22.269], [1.424, 2.116, 22.265], [3.545, 3.606, 18.254], [6.669, 7.297, 18.29], [1.923, 5.724, 16.356], [1.426, 9.115, 22.263], [5.099, 7.458, 19.705], [10.487, 2.113, 23.792], [2.396, 9.269, 18.448], [1.138, 5.506, 20.134], [2.794, 9.118, 23.738], [2.792, 5.619, 23.739], [4.089, 0.363, 23.368], [10.252, 3.706, 19.796], [5.489, 2.132, 20.257], [4.989, 4.013, 19.707], [3.892, 5.838, 19.498], [6.305, 5.671, 20.197], [4.306, 8.177, 17.792], [3.827, 1.917, 16.733], [2.839, 7.365, 21.781], [5.638, 2.307, 16.462], [5.234, 5.612, 23.791], [0.757, 0.035, 18.153], [8.043, 5.616, 23.744], [8.641, 0.11, 17.079], [4.988, 0.245, 19.784], [0.308, 3.866, 21.979], [6.372, 9.126, 20.114], [0.31, 7.365, 21.978], [10.487, 9.115, 23.791], [9.34, 7.364, 23.371], [6.38, 0.358, 18.331], [9.469, 6.818, 17.704], [10.232, 5.379, 16.406], [9.112, 9.058, 19.365], [7.702, 5.554, 18.473], [4.088, 3.862, 23.369], [8.089, 0.365, 21.786], [0.936, 2.081, 20.219], [8.045, 2.117, 23.746], [8.09, 7.364, 21.786], [2.298, 5.319, 18.336], [6.523, 3.905, 18.489], [6.676, 2.115, 22.271], [4.072, 8.098, 15.045], [3.562, 0.59, 18.358], [6.759, 8.513, 16.079], [2.838, 0.365, 21.782], [5.561, 0.365, 21.978], [9.341, 0.363, 23.369], [0.31, 0.365, 21.974], [1.424, 5.616, 22.265], [7.523, 9.26, 18.096], [5.235, 2.114, 23.795], [6.677, 9.114, 22.268], [10.219, 0.403, 19.755], [5.563, 7.364, 21.977], [9.339, 3.864, 23.372], [8.044, 9.117, 23.743], [10.398, 7.318, 19.582], [2.836, 3.865, 21.784], [10.486, 5.615, 23.793], [5.141, 5.93, 16.164], [0.399, 4.03, 14.851], [9.275, 4.137, 13.372], [8.099, 0.388, 11.891], [2.623, 9.494, 13.584], [3.893, 8.132, 12.509], [5.24, 7.648, 16.391], [5.782, 6.926, 13.294], [3.924, 0.276, 15.569], [1.541, 2.71, 14.783], [9.329, 1.909, 13.605], [1.369, 1.585, 16.054], [3.532, 5.464, 14.837], [9.195, 6.059, 14.809], [0.038, 10.403, 16.043], [8.62, 4.304, 17.057], [0.59, 4.187, 18.04], [7.985, 7.781, 14.211], [7.5, 2.162, 17.475], [1.045, 9.136, 20.178], [3.159, 3.318, 15.165]]}, "structure_after_r2SCAN": {"cell_angstrom": [10.5, 10.5, 29.0], "elements": "O O O O O O O O O Si O O Si Si O Si Si Si O O O O O O O Si O O O O O Si O O O O O O O O O O Si Si Si O Si O O O Si O O O Si Si O O Si Si Si O Si O Si Si O O Si O Si Si O Hf O O O O O O O Hf Hf O O O Hf Hf O Hf O O O Hf Hf O Hf O O O Hf O O O O O O Hf O O O O Hf O O Hf O Hf Hf O O O O Hf O Hf O O O O O Hf O Hf Hf O Hf Hf O Hf O Hf O O O O Y O O Y Ge O O Ge O O Y O Y O O Y Y O O", "tags": "100100010010101110101101110110001101111000110010000000101110111110110000222121121221112121122211111112121211212221111122122112111222221221222122111111111111111111111", "positions_angstrom": [[1.776, 1.868, 10.388], [7.977, 2.748, 6.832], [0.426, 9.484, 7.414], [1.432, 1.704, 13.139], [2.584, 2.646, 5.704], [4.185, 0.449, 6.166], [9.515, 9.741, 5.228], [1.788, 5.653, 9.957], [2.039, 4.202, 7.731], [7.746, 1.691, 8.027], [1.873, 3.895, 11.968], [6.371, 1.012, 7.571], [2.378, 0.722, 9.4], [0.568, 9.525, 5.788], [5.044, 4.306, 12.797], [5.259, 4.958, 9.597], [1.599, 5.426, 11.548], [9.56, 9.828, 8.202], [6.287, 10.322, 10.265], [1.297, 8.131, 5.29], [8.726, 6.212, 9.978], [3.946, 0.534, 9.636], [8.597, 4.931, 5.59], [0.4, 7.766, 10.953], [7.594, 2.023, 9.629], [3.028, 9.242, 14.951], [0.085, 3.268, 6.202], [8.605, 7.552, 12.19], [5.605, 5.953, 10.846], [8.351, 9.051, 7.446], [9.152, 0.88, 8.032], [5.559, 10.349, 6.824], [3.756, 2.058, 12.16], [10.449, 5.508, 11.857], [2.138, 6.81, 7.466], [1.606, 9.877, 9.888], [9.537, 9.473, 9.746], [6.306, 2.092, 11.864], [2.572, 6.227, 12.565], [9.245, 4.48, 8.174], [2.243, 1.184, 7.857], [7.773, 6.522, 7.542], [9.578, 6.812, 11.216], [9.284, 0.271, 12.958], [9.147, 3.828, 6.666], [1.614, 5.299, 5.408], [4.988, 2.993, 11.78], [8.038, 7.598, 5.205], [1.598, 0.23, 5.455], [6.657, 4.666, 8.801], [1.607, 3.85, 6.212], [4.051, 5.562, 8.724], [10.165, 6.702, 6.57], [6.602, 9.758, 5.684], [7.086, 1.071, 10.864], [1.216, 6.734, 6.131], [1.874, 8.945, 16.08], [7.554, 4.832, 12.381], [4.931, 9.736, 9.611], [2.69, 1.112, 6.287], [6.132, 5.52, 12.339], [0.065, 10.253, 12.05], [0.318, 9.378, 10.736], [4.34, 8.564, 10.485], [2.198, 2.319, 11.872], [8.066, 5.465, 8.722], [4.765, 3.566, 10.274], [9.115, 9.628, 14.13], [8.619, 6.443, 6.169], [5.19, 9.317, 8.055], [2.451, 5.576, 8.479], [8.099, 9.102, 5.835], [5.49, 3.558, 21.786], [4.02, 7.058, 23.173], [2.724, 1.811, 23.548], [9.002, 1.811, 19.082], [5.167, 8.808, 23.598], [3.716, 8.754, 19.826], [1.474, 7.076, 18.28], [8.019, 3.56, 21.596], [9.052, 5.192, 19.664], [6.606, 5.308, 22.076], [1.356, 1.811, 22.073], [3.492, 3.315, 18.08], [6.581, 6.996, 18.095], [1.861, 5.482, 16.23], [1.357, 8.81, 22.071], [5.014, 7.163, 19.532], [10.418, 1.808, 23.6], [2.33, 8.98, 18.282], [1.076, 5.204, 19.955], [2.725, 8.813, 23.545], [2.723, 5.314, 23.547], [4.02, 0.058, 23.176], [10.178, 3.404, 19.619], [5.374, 1.835, 20.077], [4.934, 3.713, 19.528], [3.831, 5.54, 19.326], [6.243, 5.38, 20.007], [4.235, 7.901, 17.63], [3.778, 1.669, 16.576], [2.77, 7.06, 21.588], [5.588, 2.033, 16.274], [5.165, 5.307, 23.598], [0.7, -0.252, 18.001], [7.974, 5.311, 23.552], [8.606, -0.185, 16.976], [4.909, -0.047, 19.598], [0.24, 3.561, 21.786], [6.301, 8.822, 19.922], [0.241, 7.06, 21.785], [10.418, 8.81, 23.598], [9.271, 7.06, 23.178], [6.326, 0.089, 18.175], [9.381, 6.564, 17.55], [10.173, 5.13, 16.281], [9.044, 8.757, 19.23], [7.625, 5.26, 18.302], [4.019, 3.557, 23.176], [8.02, 0.06, 21.594], [0.868, 1.783, 20.031], [7.976, 1.812, 23.553], [8.021, 7.059, 21.594], [2.234, 5.026, 18.186], [6.477, 3.59, 18.33], [6.607, 1.81, 22.078], [4.032, 7.877, 14.904], [3.505, 0.294, 18.168], [6.692, 8.299, 15.957], [2.77, 0.06, 21.59], [5.492, 0.06, 21.786], [9.272, 0.058, 23.177], [0.241, 0.06, 21.782], [1.355, 5.311, 22.072], [7.453, 8.978, 17.963], [5.166, 1.809, 23.603], [6.608, 8.809, 22.076], [10.138, 0.116, 19.585], [5.494, 7.059, 21.785], [9.27, 3.559, 23.18], [7.976, 8.812, 23.551], [10.328, 7.038, 19.422], [2.767, 3.56, 21.592], [10.417, 5.31, 23.601], [5.078, 5.678, 15.978], [0.383, 3.85, 14.714], [9.25, 3.959, 13.262], [8.134, 0.357, 11.83], [2.579, 9.23, 13.411], [3.96, 7.939, 12.422], [5.192, 7.39, 16.238], [5.901, 6.826, 13.256], [3.837, 0.048, 15.379], [1.491, 2.505, 14.696], [9.352, 1.732, 13.658], [1.318, 1.402, 15.985], [3.431, 5.245, 14.7], [9.141, 5.818, 14.673], [0.001, 10.212, 15.919], [8.556, 4.034, 16.87], [0.52, 3.903, 17.863], [7.975, 7.615, 14.167], [7.448, 1.876, 17.273], [0.978, 8.844, 19.999], [3.118, 3.098, 15.042]]}, "run_times": ["melt and quench of 2 cells with the learned potential PET-MAD, 64 runs (165 atoms): 2,286 to 6,324 s each on 4 vCPUs (AMD EPYC, Intel Xeon).", "r²SCAN relaxation, 128 runs (165 atoms): 93 to 1,275 s each on 16 vCPUs (AMD EPYC, Intel Xeon).", "HSE06 single point, 4 runs (165 atoms): 415 to 929 s each on 16 vCPUs (AMD EPYC, Intel Xeon)."]}